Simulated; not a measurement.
{"property": "adsorption energy beyond DFT", "adsorbate": "F", "adsorbate_name": "fluorine atom", "adsorbate_formula": "F", "surface": "a free sheet of graphene", "series": ["Adsorption of single atoms on a free sheet of graphene, changing the element", "Adsorption of the radicals CH3, NH2, OH and F on a free sheet of graphene, changing the element", "Adsorption of F on layered materials, changing the material"], "definition": "The energy of the slab with one adsorbate, less those of the relaxed clean slab and the free adsorbate, so that a negative one means binding. It has no zero-point, thermal or spin–orbit term.", "slab": "The sheet has the bulk crystal's lattice, and one atom is held so that it can't drift. Its cell has 50 C, and one adsorbate on one side, which is 0.77 per nm².", "structures": "A value beyond DFT is from single points on r²SCAN+rVV10's lattice and structures, and not at its own minimum. The structure with the adsorbate is the lowest found in which it stays whole, from poses that learned potentials proposed. It is bonded to 1 C of the surface.", "methods": {"RPA": "Exact exchange and the RPA's correlation on PBEsol's orbitals, with PAW, cutoffs of 570 eV for the orbitals and 200 eV for the response, and the DFT code's own corrections for that cutoff and for the mesh. It takes the whole slab, without spin, in a cell 16 Å high, with a shifted 2×2 mesh, and the free adsorbate in a box, spin-polarised, with 1 unpaired electron. The slab has Fermi–Dirac smearing of 0.1 eV.", "the functionals": "Plane-wave PAW DFT, with a dipole correction and Gaussian smearing of 0.2 eV, extrapolated to none. r²SCAN+rVV10 relaxed the slabs at a cutoff of 570 eV with a shifted 3×3 mesh. rev-vdW-DF2 and RPBE-D3 are self-consistent single points on those structures, at 510 eV. D3 is the dftd3 library's, with zero damping for RPBE. The free adsorbate is in a box, at Γ with 0.01 eV of smearing. The DFT code's cutoffs are the middle of a smooth edge, and its single points have its search for lower electronic states. The slab's runs have no spin, and that with the adsorbate was tested for a magnetic state."}, "known_errors": {"beyond DFT": "This sort of face and adsorbate is unchecked against measurements. Against 7 measured energies of small molecules on graphite, RPA erred by 0.07 eV (24%) on average, nearly all by binding too weakly, which met our marks; r²SCAN+rVV10 erred by 0.01 eV (4%) in the same cases. In tests of convergence alone, a finer mesh or a higher response cutoff moved the RPA by 0.01 eV (1%) on average.", "the functionals": "Against 9 measured energies of hydrocarbons, N₂ and CO on graphite or graphene, r²SCAN+rVV10 passed our check. It missed them by 0.01 eV on average (3% of their mean), and changes between like cases by 0.02 eV (7%). The other methods' errors in the energies were 6% in rev-vdW-DF2 and 6% in RPBE-D3. None of those adsorbates had F, so this case counts as unchecked. In 76 adsorptions of molecules on silicon and, less often, its oxide and nitride, mostly weak ones, the mean differences from our values corrected to CCSD(T) were 8% (0.05 eV) for r²SCAN+rVV10, 10% for rev-vdW-DF2, 12% for ωB97M-V, 15% for RPBE-D3 and 17% for HSE06-D3. In 70 random cases, two searches that were at least as thorough as this one differed by over 0.05 eV in five (by up to 1.2 eV, or about 50%), and in a sixth only one of them found a minimum with the molecule whole. So a lower structure is missed in a few per cent or more. In 25 cases, 1.3 to 2 times the area moved the energy by 0.02 eV on average (1%), and 0.19 at most. In 27 cases on nine crystalline faces, a slab half as thick again moved it by 0.01 eV on average (1%) and 0.08 at most, but on rutile TiO₂(110) the thickness moved it by up to 0.3 eV (12%)."}, "doubts": ["Some of these results are doubtful; see the notes after them."], "adsorption_energy_eV": {"RPA": -1.0, "r²SCAN+rVV10": -1.52, "rev-vdW-DF2": -1.88, "RPBE-D3": -1.53}, "agreement": "All the methods agree on the sign.", "structure": {"about": "In Å, from the slab's nearest atom, with z along the outward normal.", "cell_ang": [[12.274, 0.0, 0.0], [-6.137, 10.629, 0.0], [0.0, 0.0, 17.0]], "adsorbate": ["F 0.00 0.00 1.52"], "nearest_atoms_of_the_slab": ["C 0.00 0.00 0.00", "C 1.25 0.72 -0.33", "C 0.00 -1.44 -0.33", "C -1.25 0.72 -0.33", "C 1.23 2.12 -0.40", "C -1.23 2.12 -0.40", "C -1.22 -2.13 -0.40", "C 1.22 -2.13 -0.40", "C 2.45 0.01 -0.40", "C -2.45 0.01 -0.40", "C 0.00 2.84 -0.40", "C -2.46 -1.42 -0.40", "C 2.46 -1.42 -0.40"]}, "notes_on_the_results": {"doubts": ["A value beyond DFT lies unusually far from the other methods', or has an unusually large counterpoise correction, so a fault in its runs can't be ruled out."]}, "run_times": ["the RPA on PBEsol's orbitals, in the DFT code, 2 runs (50 to 51 atoms): 87 to 94 s each on one H200.", "the RPA on PBEsol's orbitals, in the DFT code (1 atoms): 12 s on one H100."]}